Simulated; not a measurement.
{"material": "amorphous Al₆₆Ca₂₀Si₁₄ oxynitride with 17% N", "family": "silicate glasses and oxynitrides", "design": {"base": "Al", "second": "Si", "second_percent": 14, "third": "Ca", "third_percent": 20, "fourth": null, "fourth_percent": 0, "nitrogen": 17}, "nominal_atomic_percent": {"Al": 28.03, "Ca": 8.49, "N": 9.78, "O": 47.75, "Si": 5.95}, "method": "One cell of this glass, which learned potentials quenched from the melt and DFT then relaxed. One cell's values scatter about the glass's. Springs kept the hot anions from pairing. So fast a quench leaves more disorder than a real glass has, and the composition may really crystallise or unmix. VASP then calculated the cells in r²SCAN+rVV10 at one k-point, without spin. A cell counts as relaxed if no force is over 0.15 eV/Å. A learned potential proposes how the ions follow a strain or a field, and directions in which it slides are pinned. That can leave one cell's modulus a fifth too high. The moduli are Voigt's averages, an upper bound. Neighbours are counted within 1.32 times the cation's usual distance to its three nearest anions, and their means are over the cations. The mean bond length averages each kind of bond's median. The formation energy is from the elements' crystals and molecules, whose runs had their own cutoff and k-meshes, with no correction. The electrons' responses are plain r²SCAN's. The spectrum is of independent electrons on a finer mesh, with the empty bands raised by HSE06's shift. Tauc's line is fitted where α is 30,000 to 200,000 per cm, and no gap is given where it ends well below the cells' lowest transitions. The index is at 633 nm, from ε∞ in a finite field, with that spectrum's dispersion.", "check_against_measurements": {"summary": "Against measurements on dense films and bulk glasses of oxides and oxynitrides, this method's mean error, and its root-mean-square error in a change, were: density 1% low and 5% (45 cases); Young's modulus 18% low and 21% (29 cases); index 1% high and 3% (34 cases); dielectric constant κ 3% low and 37% (76 cases); Tauc gap 13% low and 23% (31 cases, and 1 with no value). Over amorphous materials of all sorts, they were 1% high and 2% for 50 bond lengths, and 1% high and 13% for 53 coordination numbers. No formation energy or thermal conductivity was compared.", "properties": {"density": {"bar": "met", "least_change_taken_as_resolved": "12%"}, "Young's modulus": {"bar": "missed, with an error in a change of 21% (23% among films), against a bar of 11% and 64% for predicting no change", "least_change_taken_as_resolved": "26%"}, "refractive index": {"bar": "missed, with an error in a change of 4.1% among films, against a bar of 3.5% and 19% for predicting no change", "least_change_taken_as_resolved": "7%"}, "dielectric constant κ": {"bar": "missed, with an error in a change of 37% (45% among films), against a bar of 15% and 90% for predicting no change", "least_change_taken_as_resolved": "57%"}, "Tauc gap": {"bar": "missed, with an error in a change of 23%, against a bar of 9% and 39% for predicting no change", "least_change_taken_as_resolved": "26%"}, "mean bond length": {"bar": "missed, with an error in a change of 2.7% among films, against a bar of 2% and 22% for predicting no change", "least_change_taken_as_resolved": "4%"}, "mean coordination number": {"bar": "missed, with an error in a change of 13% (15% among films), against a bar of 10% and 69% for predicting no change", "least_change_taken_as_resolved": "17%"}}}, "atoms_in_the_cell": {"Al": 28, "Ca": 9, "N": 10, "O": 48, "Si": 6}, "density_g_per_cm3": 3.025, "youngs_modulus_gpa": 130.526, "mean_coordination": 4.651, "mean_bond_length_angstrom": 1.959, "formation_energy_ev_per_atom": -2.878, "static_dielectric_constant": 8.936, "refractive_index": 1.748, "tauc_gap_ev": 4.932, "bulk_modulus_gpa": 88.632, "shear_modulus_gpa": 52.021, "electronic_dielectric_constant": 2.99, "hse06_gap_between_levels_at_gamma_ev": 3.759, "failures": [], "structure_from_the_learned_potential": {"cubic_cell_side_angstrom": 10.658, "positions_angstrom": {"Al": [[3.513, 9.828, 9.295], [6.168, 2.188, 3.05], [9.624, 2.258, 5.489], [7.285, 9.146, 1.083], [5.478, 10.044, 3.755], [6.069, 10.268, 8.758], [0.706, 9.353, 8.202], [6.695, 1.558, 6.014], [6.753, 7.553, 3.416], [1.959, 7.86, 0.344], [5.034, 7.014, 5.64], [6.549, 5.042, 3.573], [5.948, 7.535, 8.73], [9.414, 5.702, 4.751], [4.49, 3.799, 5.13], [4.828, 4.462, 9.587], [10.54, 9.565, 0.214], [0.454, 4.643, 1.781], [9.233, 5.574, 9.994], [4.644, 8.373, 1.164], [9.173, 3.379, 3.216], [1.988, 2.553, 5.616], [8.398, 0.135, 3.628], [4.343, 1.758, 0.395], [3.374, 5.715, 1.297], [10.38, 6.698, 7.433], [8.84, 8.675, 9.172], [2.755, 5.471, 6.929]], "Ca": [[3.195, 10.044, 5.972], [7.174, 4.778, 7.218], [1.492, 10.533, 2.738], [2.335, 6.292, 4.112], [7.764, 8.284, 6.158], [9.791, 1.8, 8.295], [4.486, 2.256, 7.86], [9.705, 7.273, 2.121], [1.763, 4.402, 9.499]], "N": [[5.981, 1.831, 1.247], [5.886, 3.191, 6.149], [7.771, 5.096, 0.378], [4.568, 2.901, 3.515], [10.535, 8.461, 6.856], [6.161, 7.783, 0.181], [5.734, 8.423, 4.656], [2.697, 4.277, 5.538], [6.719, 0.722, 4.216], [8.515, 2.16, 0.012]], "O": [[2.096, 4.939, 2.213], [9.932, 10.145, 9.027], [4.82, 8.919, 8.541], [7.741, 6.24, 4.269], [8.849, 4.144, 8.931], [10.355, 3.02, 1.816], [6.291, 6.247, 2.277], [3.335, 6.985, 6.095], [3.867, 0.15, 3.817], [4.529, 0.569, 9.643], [5.169, 5.487, 4.62], [1.151, 5.749, 7.683], [2.263, 10.069, 8.118], [6.317, 3.339, 9.332], [10.553, 7.176, 4.431], [0.888, 8.498, 9.745], [0.424, 2.195, 6.395], [3.288, 9.057, 0.203], [10.648, 5.501, 0.336], [0.456, 2.583, 9.97], [7.317, 8.818, 8.368], [9.326, 9.586, 4.642], [4.91, 5.116, 0.66], [1.374, 9.37, 4.678], [5.985, 5.863, 9.315], [9.353, 6.968, 8.923], [9.354, 3.905, 4.95], [7.952, 8.473, 2.625], [9.926, 5.14, 2.994], [6.121, 6.901, 7.01], [0.802, 8.617, 1.53], [0.023, 0.516, 0.927], [5.634, 9.51, 2.047], [8.399, 1.669, 6.543], [3.593, 7.273, 2.115], [7.385, 3.557, 3.095], [8.956, 8.694, 0.284], [9.396, 1.63, 3.827], [3.729, 3.12, 10.117], [2.56, 6.302, 10.53], [6.02, 0.498, 7.282], [9.096, 6.071, 6.45], [3.74, 4.77, 8.211], [3.151, 1.511, 6.358], [1.95, 1.907, 3.902], [3.149, 1.331, 1.654], [7.032, 10.485, 10.297], [8.098, 0.161, 1.823]], "Si": [[7.729, 3.633, 10.084], [10.653, 8.71, 5.159], [10.219, 2.028, 0.503], [3.443, 1.711, 3.241], [7.333, 1.086, 0.683], [6.325, 6.069, 0.502]]}}, "structure_relaxed_by_dft": {"cubic_cell_side_angstrom": 10.637, "positions_angstrom": {"Al": [[3.498, 9.809, 9.282], [6.151, 2.19, 3.038], [9.609, 2.25, 5.473], [7.272, 9.139, 1.093], [5.455, 10.031, 3.752], [6.05, 10.25, 8.732], [0.698, 9.342, 8.188], [6.678, 1.557, 5.988], [6.72, 7.544, 3.415], [1.945, 7.823, 0.337], [5.015, 7.008, 5.645], [6.53, 5.027, 3.583], [5.94, 7.523, 8.716], [9.393, 5.691, 4.745], [4.467, 3.811, 5.11], [4.825, 4.455, 9.565], [10.52, 9.535, 0.216], [0.454, 4.631, 1.784], [9.235, 5.568, 9.966], [4.633, 8.346, 1.164], [9.155, 3.377, 3.209], [1.982, 2.548, 5.606], [8.385, 0.129, 3.613], [4.325, 1.753, 0.393], [3.383, 5.679, 1.315], [10.354, 6.688, 7.422], [8.799, 8.668, 9.168], [2.739, 5.469, 6.92]], "Ca": [[3.204, 10.005, 5.969], [7.169, 4.763, 7.197], [1.487, 10.501, 2.74], [2.346, 6.312, 4.103], [7.767, 8.236, 6.142], [9.778, 1.812, 8.273], [4.472, 2.258, 7.832], [9.672, 7.263, 2.132], [1.771, 4.375, 9.476]], "N": [[5.963, 1.834, 1.238], [5.878, 3.199, 6.102], [7.774, 5.088, 0.367], [4.546, 2.916, 3.492], [10.519, 8.447, 6.838], [6.161, 7.769, 0.176], [5.695, 8.417, 4.658], [2.687, 4.271, 5.534], [6.7, 0.726, 4.202], [8.508, 2.15, 10.637]], "O": [[2.094, 4.917, 2.229], [9.902, 10.125, 9.019], [4.8, 8.9, 8.521], [7.712, 6.236, 4.281], [8.858, 4.135, 8.902], [10.332, 3.014, 1.81], [6.304, 6.229, 2.269], [3.32, 6.988, 6.105], [3.851, 0.16, 3.805], [4.52, 0.567, 9.625], [5.134, 5.499, 4.601], [1.142, 5.736, 7.685], [2.256, 10.055, 8.101], [6.318, 3.334, 9.291], [10.528, 7.158, 4.422], [0.887, 8.471, 9.719], [0.426, 2.18, 6.385], [3.279, 9.022, 0.206], [0.01, 5.499, 0.337], [0.478, 2.562, 9.953], [7.294, 8.81, 8.335], [9.344, 9.584, 4.62], [4.916, 5.095, 0.662], [1.413, 9.311, 4.66], [5.976, 5.852, 9.3], [9.321, 6.967, 8.906], [9.346, 3.899, 4.946], [7.93, 8.478, 2.651], [9.891, 5.132, 2.983], [6.116, 6.881, 6.997], [0.799, 8.58, 1.53], [0.02, 0.501, 0.939], [5.62, 9.481, 2.053], [8.377, 1.665, 6.527], [3.604, 7.241, 2.128], [7.368, 3.552, 3.096], [8.932, 8.672, 0.298], [9.374, 1.628, 3.813], [3.721, 3.12, 10.096], [2.576, 6.271, 10.522], [5.995, 0.507, 7.256], [9.069, 6.07, 6.44], [3.741, 4.768, 8.187], [3.145, 1.498, 6.339], [1.929, 1.907, 3.894], [3.125, 1.326, 1.642], [7.014, 10.461, 10.267], [8.073, 0.166, 1.813]], "Si": [[7.726, 3.626, 10.057], [0.014, 8.686, 5.15], [10.205, 2.011, 0.502], [3.42, 1.722, 3.228], [7.314, 1.09, 0.667], [6.329, 6.055, 0.501]]}}, "run_times": ["melt and quench on the learned potential PET-MAD-S 1.6 (with VASP's single points, to correct its pressure), 6 runs (97 to 101 atoms): 5,761 to 8,558 s each on 4 vCPUs (AMD EPYC).", "r²SCAN+rVV10 relaxation in VASP, 6 runs (97 to 101 atoms): 325 to 414 s each on 16 vCPUs (AMD EPYC).", "r²SCAN response to a field in VASP, 4 runs (97 to 101 atoms): 687 to 1,622 s each on 16 vCPUs (AMD EPYC, Intel Xeon).", "r²SCAN+rVV10 force constants in VASP, 4 runs (97 to 101 atoms): 472 to 780 s each on 16 vCPUs (AMD EPYC, Intel Xeon).", "r²SCAN+rVV10 elastic constants in VASP, 6 runs (97 to 101 atoms): 650 to 939 s each on 16 vCPUs (AMD EPYC, Intel Xeon).", "HSE06 levels in VASP, 4 runs (97 to 101 atoms): 129 to 387 s each on 16 vCPUs (AMD EPYC, Intel Xeon).", "r²SCAN optical spectrum in VASP, 4 runs (97 to 101 atoms): 566 to 688 s each on 16 vCPUs (AMD EPYC, Intel Xeon)."]}